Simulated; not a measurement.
{"formula": "Gd8CrTe13Cl", "space_group": "Cmc2_1", "property": "electric field gradients and quadrupole couplings", "method": {"name": "r²SCAN+rVV10", "program": "dft", "known_error": "In our tests on 74 crystals, none a known magnet or with a U, 83 quadrupole couplings lay typically 10% from the measured ones, but small ones can be far off, and in four salts with nearly degenerate d orbitals Fe's Mössbauer splittings were mostly 1.6 to 3 times too large."}, "notes": ["The gradients are for atoms at rest. Vzz is the tensor's principal value of largest size. A coupling is the size of eQVzz/h, for the isotope's tabulated quadrupole moment Q (Stone, IAEA, INDC(NDS)-0833, 2021). A site's number counts its element's sites in the structure's order.", "Spin–orbit coupling is left out, which can move the gradients at and beside Gd and Te. In our tests it moved some heavy elements' by next to nothing, and Bi's in Bi₂Se₃ by over half.", "The gradients are those of the magnetic state, whose order, uneven filling of the orbitals or slight distortion can give a site a gradient or an asymmetry that the structure's symmetry forbids. Where it makes a site's atoms differ, the largest is given. An NQR line leaves out the hyperfine field of that order, which would split it.", "The remaining notes are on the crystal's structure and ground state.", "r²SCAN+rVV10 can give a metal moments that are too large, or that the real one lacks, and can choose the wrong order."], "caution": "Some of these results are doubtful; see the notes after them.", "values": {"sites": {"Gd1": {"Vzz_1e21_V_per_m2": -6.29, "asymmetry": 0.87, "isotope": "155Gd", "quadrupole_coupling_size_MHz": 193, "highest_NQR_line_MHz": 108}, "Gd2": {"Vzz_1e21_V_per_m2": -4.04, "asymmetry": 0.86, "isotope": "155Gd", "quadrupole_coupling_size_MHz": 124, "highest_NQR_line_MHz": 69.2}, "Gd3": {"Vzz_1e21_V_per_m2": 3.47, "asymmetry": 0.75, "isotope": "155Gd", "quadrupole_coupling_size_MHz": 107, "highest_NQR_line_MHz": 58.1}, "Gd4": {"Vzz_1e21_V_per_m2": -2.83, "asymmetry": 0.19, "isotope": "155Gd", "quadrupole_coupling_size_MHz": 86.9, "highest_NQR_line_MHz": 43.7}, "Gd5": {"Vzz_1e21_V_per_m2": -4.68, "asymmetry": 0.34, "isotope": "155Gd", "quadrupole_coupling_size_MHz": 144, "highest_NQR_line_MHz": 73.2}, "Gd6": {"Vzz_1e21_V_per_m2": 8.47, "asymmetry": 0.33, "isotope": "155Gd", "quadrupole_coupling_size_MHz": 260, "highest_NQR_line_MHz": 132}, "Gd7": {"Vzz_1e21_V_per_m2": -4.24, "asymmetry": 0.82, "isotope": "155Gd", "quadrupole_coupling_size_MHz": 130, "highest_NQR_line_MHz": 72.0}, "Gd8": {"Vzz_1e21_V_per_m2": 6.46, "asymmetry": 0.01, "isotope": "155Gd", "quadrupole_coupling_size_MHz": 198, "highest_NQR_line_MHz": 99.2}, "Cr": {"Vzz_1e21_V_per_m2": -1.92, "asymmetry": 0.16, "isotope": "53Cr", "quadrupole_coupling_size_MHz": 6.98, "highest_NQR_line_MHz": 3.5}, "Te1": {"Vzz_1e21_V_per_m2": -5.16, "asymmetry": 0.32}, "Te2": {"Vzz_1e21_V_per_m2": -4.37, "asymmetry": 0.7}, "Te3": {"Vzz_1e21_V_per_m2": -5.03, "asymmetry": 0.6}, "Te4": {"Vzz_1e21_V_per_m2": -5.19, "asymmetry": 0.41}, "Te5": {"Vzz_1e21_V_per_m2": -1.57, "asymmetry": 0.31}, "Te6": {"Vzz_1e21_V_per_m2": -3.83, "asymmetry": 0.4}, "Te7": {"Vzz_1e21_V_per_m2": -3.77, "asymmetry": 0.85}, "Te8": {"Vzz_1e21_V_per_m2": -6.13, "asymmetry": 0.22}, "Te9": {"Vzz_1e21_V_per_m2": null}, "Te10": {"Vzz_1e21_V_per_m2": -9.49, "asymmetry": 0.11}, "Te11": {"Vzz_1e21_V_per_m2": -6.94, "asymmetry": 0.14}, "Te12": {"Vzz_1e21_V_per_m2": -6.41, "asymmetry": 0.21}, "Te13": {"Vzz_1e21_V_per_m2": -6.0, "asymmetry": 0.34}, "Cl": {"Vzz_1e21_V_per_m2": 3.27, "asymmetry": 0.88, "Vzz_axis": "at 49° to its shortest bond (to Gd)", "isotope": "35Cl", "quadrupole_coupling_size_MHz": 6.47, "highest_NQR_line_MHz": 3.63}}}, "structure": {"cell": {"a": 4.202, "b": 26.545, "c": 23.813}, "sites": [["Gd", "4a", 0, 0.0183, 0], ["Gd", "4a", 0, 0.0524, 0.3336], ["Gd", "4a", 0, 0.1074, 0.1621], ["Gd", "4a", 0, 0.1479, 0.4953], ["Gd", "4a", 0, 0.275, 0.1826], ["Gd", "4a", 0, 0.307, 0.5097], ["Gd", "4a", 0, 0.368, 0.3427], ["Gd", "4a", 0, 0.4406, 0.1747], ["Cr", "4a", 0, 0.2911, 0.8369], ["Te", "4a", 0, 0.0624, 0.7771], ["Te", "4a", 0, 0.1309, 0.9407], ["Te", "4a", 0, 0.1438, 0.6366], ["Te", "4a", 0, 0.1733, 0.2733], ["Te", "4a", 0, 0.2027, 0.7799], ["Te", "4a", 0, 0.2437, 0.4011], ["Te", "4a", 0, 0.2745, 0.0426], ["Te", "4a", 0, 0.3044, 0.6426], ["Te", "4a", 0, 0.3771, 0.8971], ["Te", "4a", 0, 0.4144, 0.5631], ["Te", "4a", 0, 0.4342, 0.0371], ["Te", "4a", 0, 0.4494, 0.7363], ["Te", "4a", 0, 0.4819, 0.3993], ["Cl", "4a", 0, 0.0007, 0.6313]], "relaxed_in": "r²SCAN+rVV10", "starting_structure": "a measured one from the Crystallography Open Database"}, "ground_state": {"method": "r²SCAN+rVV10", "program": "dft", "energy_above_hull_meV_per_atom": 0, "magnetic_order": "antiferromagnetic", "kind_of_order_is_decided_in_this_method": false}, "notes_on_the_results": {"notes": ["In 10²¹ V/m², Vzz comes out as −0.42 (asymmetry 0.21) at Te9. That isn't given as a value, since it changes much with the k-points.", "By Löwdin's projections, Cl's p orbital along the axis of Vzz holds 1.77 electrons, and the two across it 1.82 each on average. These counts move charge from anions to cations, so they compare only between sites with like neighbours, and to about 0.03 electron. In our tests an imbalance of under 0.2 electron followed the gradient poorly.", "The gradient at Gd1, Gd2, Gd3, Gd4, Gd5, Gd6, Gd7 and Gd8 is less sure than the known error says: in our tests on three metals, Gd's was 0.4 to 1.6 times the measured one.", "At Gd1, Gd2, Gd3, Gd4, Gd5, Gd6, Gd7, Gd8, Cr, Te1, Te2, Te3, Te4, Te5, Te6, Te7, Te8, Te10, Te11, Te12 and Te13, a coarser mesh of k-points may change the gradient by up to a quarter, or by 0.04 × 10²¹ V/m² where it is small.", "Where the asymmetry is near 1, Vzz's sign and axis say little.", "The remaining notes are on the crystal's structure and ground state.", "The magnetic order is undecided, since the lowest states are too close to rank with confidence.", "The ground state's bands, in r²SCAN+rVV10, touch or overlap only slightly, and that functional can close a real gap."]}, "run_times": {"this_property": ["r²SCAN+rVV10 single point with electric field gradients (46 atoms, 96 k-points, spin-polarised): 30 min on 32 vCPUs (Intel Xeon).", "r²SCAN+rVV10 single point with electric field gradients (46 atoms, 40 k-points, spin-polarised): 57 min on 16 vCPUs (Intel Xeon).", "r²SCAN+rVV10 single point (46 atoms, 96 k-points, spin-polarised): 49 min on 32 vCPUs (Intel Xeon).", "Together these used 57 vCPU-hours."]}}